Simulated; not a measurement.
{"formula": "RbNi2Te3", "space_group": "P-3m1", "property": "electric field gradients and quadrupole couplings", "method": {"name": "r²SCAN+rVV10", "program": "our DFT code", "known_error": "In our tests on 74 crystals, 83 quadrupole couplings of various elements lay typically 10% from the measured ones, and within 25% four times in five, though small ones can be far off."}, "notes": ["The gradients are for atoms at rest. Vzz is the tensor's principal value of largest size. A coupling is the size of eQVzz/h, for the isotope's tabulated quadrupole moment Q (Stone, IAEA, INDC(NDS)-0833, 2021). A site's number counts its element's sites in the structure's order.", "Spin–orbit coupling is left out, which can move the gradients at and beside Te. In our tests it moved some heavy elements' by next to nothing, and Bi's in Bi₂Se₃ by over half.", "The remaining notes are on the crystal's structure and ground state.", "Without spin–orbit coupling, a narrow gap in r²SCAN+rVV10 of a compound of Sb, Te, Hg or Tl can be too wide as well as too narrow."], "caution": "Some of these results are doubtful; see the notes after them.", "values": {"sites": {"Rb": {"Vzz_1e21_V_per_m2": -1.76, "asymmetry": 0.0, "Vzz_axis": "along c", "isotope": "87Rb", "quadrupole_coupling_size_MHz": 5.69, "highest_NQR_line_MHz": 2.85}, "Ni1": {"Vzz_1e21_V_per_m2": 0.22, "asymmetry": 0.0, "isotope": "61Ni", "quadrupole_coupling_size_MHz": 0.88, "highest_NQR_line_MHz": 0.44}, "Ni2": {"Vzz_1e21_V_per_m2": -7.62, "asymmetry": 0.07, "isotope": "61Ni", "quadrupole_coupling_size_MHz": 29.9, "highest_NQR_line_MHz": 14.9}, "Te": {"Vzz_1e21_V_per_m2": -11.8, "asymmetry": 0.55}}}, "structure": {"cell": {"a": 7.563, "c": 6.932}, "sites": [["Rb", "2d", "1/3", "2/3", 0.3682], ["Ni", "1a", 0, 0, 0], ["Ni", "3e", 0.5, 0, 0], ["Te", "6i", 0.1708, 0.8292, 0.8188]], "relaxed_in": "r²SCAN+rVV10", "starting_structure": "a calculated one from the Alexandria database"}, "ground_state": {"method": "r²SCAN+rVV10", "program": "our DFT code", "energy_above_hull_meV_per_atom": 49, "magnetic_order": "none"}, "notes_on_the_results": {"notes": ["The gradient at Ni1 and Ni2 is less sure than the known error says. In our repeats of gradients over 0.3 × 10²¹ V/m² that passed our other checks, our DFT code's and VASP's sizes differed by over a quarter at 17 of 48 sites of Ni and 12 of 44 of Ir, against 4% of all others."]}, "run_times": {"this_property": ["Our DFT code, r²SCAN+rVV10 single point with electric field gradients (12 atoms, 150 k-points): 47 s on 4 vCPUs (Intel Xeon)."]}}